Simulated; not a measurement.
{"formula": "NiCu", "space_group": "P4/nmm", "property": "magnetocrystalline anisotropy and orbital moments", "method": {"name": "r²SCAN with spin–orbit coupling, in the projected form, by second variation, summed by tetrahedra", "program": "dft", "known_error": "On 20 ferromagnetic metals in our tests, given their measured structures and orders, it had the measured easy direction for 16 and the anisotropy constant within a factor of two for 10, but another order can reverse its sign. r²SCAN has no unique form for spins that can tilt. On 60 random magnets with small cells, in the DFT code but with smearing, older PAW data and coarser k-meshes, the spin–orbit part in its multicollinear form, which we trust less, differed from the projected form's by a median of 21%, and had the other sign for 6. In the projected form, second variation came within 10% of self-consistent runs for 56 of the 58 of those that had both."}, "notes": ["The anisotropy is for 0 K, and includes the dipolar energy. We haven't tested the orbital moments against measurements.", "The remaining notes are on the crystal's structure and ground state.", "r²SCAN can give a metal moments that are too large, or that the real one lacks, and can choose the wrong order."], "caution": "The crystal's structure or ground state is in some doubt; see the notes after the results.", "values": {"anisotropy_constant_MJ_per_m3": -0.19, "anisotropy_energy_meV_per_magnetic_atom": -0.026, "easy_plane_at_right_angles_to": "c", "direction_is_clear_of_the_k_point_error": true, "field_that_turns_it_out_of_the_plane_T": 1.4, "spin_magnetisation_T": 0.34, "orbital_moments_μB": {"spins along c": {"Ni": 0.049}, "spins along a": {"Ni": 0.053}}}, "structure": {"origin_choice": 2, "cell": {"a": 2.489, "c": 7.073}, "sites": [["Ni", "2c", 0.25, 0.25, 0.1176], ["Cu", "2c", 0.25, 0.25, 0.629]], "relaxed_in": "r²SCAN", "starting_structure": "a calculated one from the Alexandria database"}, "ground_state": {"method": "r²SCAN", "program": "dft", "energy_above_hull_meV_per_atom": 30, "magnetic_order": "ferromagnetic", "kind_of_order_is_decided_in_this_method": false}, "notes_on_the_results": {"notes": ["Spin–orbit coupling is added to the collinear state by second variation. In r²SCAN the spin moments within atomic spheres are Ni 0.71 μB.", "The spins lie in the plane at right angles to c. Along c they cost 0.0258 meV per magnetic atom more, so K = −0.188 MJ/m³, to within about 0.046 from the k-points and how they are summed.", "In meV per magnetic atom, the energy along a less that along c is made of −0.0320 from spin–orbit coupling in second variation with smearing, +0.0118 from removing the smearing and −0.0056 from the dipolar fields between the atoms (without a sample's shape). Half the change in each element's spin–orbit energy is Ni −0.0270, Cu −0.0017. That splits what two elements cause together equally between them, and would add up to the first part if second order were exact.", "Orbital moments are means over a site's atoms, projected on orthogonalised (Löwdin) atomic orbitals, in second variation, and positive where parallel to the atom's spin.", "As a magnet it has no easy axis, and so no magnetic hardness.", "The dipolar part is summed over the spin density of the run without spin–orbit coupling. It leaves out each atom's field on itself, taking an atom to be all the points that lie nearest to it. With touching spheres as the atoms, it would be −0.0055 meV per magnetic atom, in place of −0.0056.", "In its projected form, r²SCAN sees the spin density only along the direction that is being tested, so a tilt of the spins away from that direction has no exchange field.", "The finest k-mesh has 7,776 points. The directions' energies are summed on it by tetrahedra, which have no smearing but converge more slowly with the k-mesh. The density, the spin and orbital moments and the elements' shares have a Gaussian smearing of 0.1 eV. The PAW data and the cutoff, of 528 eV, are the defaults of the DFT code.", "The remaining notes are on the crystal's structure and ground state.", "The magnetic order is undecided, since the lowest states are too close to rank with confidence."]}, "run_times": {"this_property": ["r²SCAN single point (4 atoms, 972 k-points, spin-polarised): 17 s on 4 vCPUs (Intel Xeon).", "NumPy and SciPy, dipolar sum over the spin density: 3 s on 4 vCPUs (Intel Xeon).", "r²SCAN single point with force-theorem magnetic anisotropy, continued from the converged state (4 atoms, 972 k-points, 7,776-point k-mesh for the non-self-consistent bands, spin-polarised): 2.6 min on 4 vCPUs (Intel Xeon).", "Together these used 12 vCPU-minutes."]}}